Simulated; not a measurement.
{"material": "amorphous Al₅₀Ta₅₀ oxide", "nominal_atomic_percent": {"Al": 16.67, "O": 66.67, "Ta": 16.67}, "how_its_cells_were_made": "The learned potential PET-MAD-S 1.6 cooled 6 melts of about 102 atoms (starting temperature 3900 to 4300 K) at 85 to 96 K/ps, with its pressure corrected to DFT's, to 45% of their starting temperature, and then to 300 K in a few ps. VASP, in r²SCAN+rVV10 without spin, then relaxed each glass's atoms and volume at 0 K. Springs kept the hot anions from pairing. So fast a quench leaves more disorder than a real glass has, and the composition may really crystallise or unmix.", "cell": "Number 5 of 6. One cell's values scatter about the glass's.", "atoms_in_the_cell": {"Al": 17, "O": 68, "Ta": 17}, "structure": {"method": "A learned potential's quench, last relaxed in r²SCAN+rVV10 by our DFT code.", "cubic_cell_side_angstrom": 10.811, "positions_angstrom": {"Al": [[0.97, 7.08, 2.89], [3.05, 0.16, 0.78], [0.47, 8.83, 8.28], [10.77, 6.93, 5.88], [6.03, 7.68, 2.98], [3.7, 3.12, 0.32], [2.17, 4.71, 1.66], [8.58, 7.18, 3.85], [2.65, 2.17, 3.26], [8.76, 10.4, 9.41], [4.57, 3.18, 5.6], [6.48, 4.67, 3.55], [8.63, 8.51, 1.1], [0.72, 8.97, 0.13], [3.7, 5.82, 4.06], [4.91, 4.97, 8.58], [2.45, 5.22, 6.72]], "O": [[5.94, 5.79, 9.77], [1.12, 4.02, 7.04], [0.2, 7.28, 10.44], [5.67, 7.55, 1.08], [4.93, 9.06, 3.1], [10.78, 2.39, 9.33], [6.08, 4.11, 5.14], [0.69, 9.43, 6.65], [2.95, 10.12, 4.78], [4.75, 3.5, 9.76], [1.83, 9.02, 9.36], [9.2, 7.67, 5.43], [5.24, 5.88, 3.16], [1.31, 10.57, 0.78], [1.69, 6.75, 6.48], [10.47, 7.29, 7.8], [3.76, 9.47, 0.23], [7.84, 9.3, 10.52], [0.03, 10.31, 4.03], [6.38, 1.09, 8.01], [3.94, 2.06, 6.8], [9.06, 0.93, 2.32], [4.17, 2.02, 4.27], [5.65, 8.65, 9.15], [8.42, 0.01, 4.98], [3.52, 5.69, 1.03], [8.46, 6.9, 0.21], [8.55, 1.21, 10.08], [10.3, 9.6, 9.52], [3.26, 3.35, 2.05], [8.83, 3.82, 0.81], [0.92, 7.88, 4.46], [3.54, 4.7, 5.43], [9.6, 3.2, 3.75], [3.36, 0.58, 2.46], [3.59, 7.23, 9.82], [5.48, 10.7, 5.54], [8.0, 5.52, 3.32], [7.77, 8.2, 2.6], [1.04, 1.64, 2.5], [7.85, 3.58, 8.66], [4.1, 0.05, 8.63], [3.42, 8.63, 7.19], [8.92, 10.66, 7.52], [7.94, 7.13, 8.54], [10.19, 9.22, 1.42], [5.59, 3.65, 7.5], [5.51, 6.38, 7.26], [10.06, 6.59, 2.77], [6.94, 9.05, 6.9], [10.22, 4.79, 9.38], [10.64, 5.3, 5.16], [3.12, 4.91, 8.29], [2.1, 3.93, 10.72], [9.26, 3.16, 6.51], [2.18, 5.78, 3.16], [7.2, 1.98, 5.52], [7.96, 5.43, 6.44], [7.03, 3.15, 2.84], [1.59, 3.07, 4.43], [3.86, 1.44, 10.76], [1.84, 7.93, 1.53], [3.71, 7.43, 4.7], [6.74, 7.33, 4.68], [6.34, 0.54, 3.09], [0.13, 1.4, 5.98], [2.51, 2.15, 8.74], [0.43, 4.55, 1.79]], "Ta": [[7.45, 3.67, 6.69], [4.56, 10.75, 3.85], [10.17, 10.62, 5.84], [7.01, 7.15, 6.57], [9.69, 6.55, 9.42], [9.07, 2.97, 9.9], [1.45, 3.54, 8.97], [7.04, 0.09, 6.55], [10.8, 0.19, 2.3], [0.06, 3.46, 5.41], [4.57, 1.9, 8.51], [3.68, 7.49, 0.79], [6.67, 7.42, 10.1], [3.78, 9.09, 8.96], [7.72, 1.59, 3.58], [2.48, 8.47, 5.54], [9.53, 4.57, 2.43]]}}, "density": {"method": "The volume that VASP's r²SCAN+rVV10 gave after the learned potential's quench.", "known_error": "It was 4% from the measured density (root mean square) in 45 oxide glasses and dense films.", "g_per_cm3": 6.07}, "thermal_conductivity": {"method": "Calculated by the harmonic theory of Allen and Feldman, in r²SCAN+rVV10 without spin, by our plane-wave PAW DFT code. That relaxed the cell's atoms again at its volume, to 0.003 eV/Å, and found its force constants by perturbation theory, at 500 eV and Γ. They were interpolated to 4×4×4 wavevectors, with the long-ranged forces of the Born charges. A mode's diffusivity sums its couplings to the others by the heat flux, and we gave that sum's delta function a Gaussian's standard deviation of 1.3 meV, which is four spacings of the lower half of the modes. The modes have Bose–Einstein statistics, and the structure is frozen at every temperature. Anharmonicity, the long free paths of sound waves, any electrons' heat and a film's interfaces are left out.", "known_error": "It usually reads low, and it failed its check on films. For about 55 bulk oxide glasses at room temperature, it gave a median 0.8 of the measured value, and 0.65 to 1.1 for eight in ten. About a quarter of those were measured as diffusivities, which we multiplied by our own heat capacities. For 19 oxide and nitride films the median was 0.8 too, but that range was 0.5 to 1.6, and it predicted the changes between one laboratory's films no better than assuming none. In–Zn and In–Ga–Zn oxides read 0.45 to 0.75, and no oxide of Hf or Zr could be checked. Other temperatures are nearly unchecked, and the cold values can be much lower still, as Si₃N₄'s was at 100 K.", "at_300_k_w_per_m_k": 0.79, "along_x_y_and_z_at_300_k_w_per_m_k": [0.812, 0.762, 0.795], "by_temperature_w_per_m_k": {"100 K": 0.351, "150 K": 0.509, "200 K": 0.63, "250 K": 0.721, "300 K": 0.79, "400 K": 0.881, "500 K": 0.934, "600 K": 0.968}}, "dielectric_response": {"method": "Perturbation theory in r²SCAN+rVV10 by our DFT code, on a shifted 2×2×2 mesh, with the ions' part from the harmonic modes at Γ. One soft mode can dominate that part in a cell.", "known_error": "These weren't themselves checked against measurements. In 356 oxide cells both constants were a median 2% above those of a method in VASP, whose static constant erred by about 25% against measured oxides. That one was 1.6 to 1.8 times too high for five of nine films with much La or Zr, and only 0.4 to 0.6 of the four highest measured constants, those of Nb₂O₅, SrTa₂O₆, LaLuO₃ and a bismuth borate.", "electronic_dielectric_constant": 3.68, "static_dielectric_constant": 13.0, "mean_born_charges_e": {"Al": 3.1, "O": -2.19, "Ta": 5.64}}, "run_times": ["r²SCAN+rVV10 relaxation, perturbation theory with a field and Allen–Feldman sums in our DFT code (102 atoms): 480 s on 16 vCPUs (AMD EPYC)."]}